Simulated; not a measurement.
{"formula": "GdNiBi", "space_group": "F-43m", "property": "orbital make-up of the electronic states", "method": {"name": "r²SCAN, with Löwdin's projections of the states", "program": "our DFT code", "known_error": "In our tests on 61 crystals, our DFT code and VASP agreed within 0.05 eV on a centre and 1 point on a share nine times in ten, but another choice of orbitals often changes a share by 10 to 60% of itself, and typically moves a centre by 0.1 eV, or by 0.3 for an early metal's d and 0.7 for a metal's p."}, "notes": ["Our DFT code projects the states on free atoms' orbitals, made orthogonal by Löwdin's method, and our own script averages over energy, so counts and shares are approximate.", "A shell's centre is the mean energy of the middle 80% of its filled states, over all its element's atoms, and its marks are the means around their 10% and 90% points. Its count includes its share of the bonds, so a formally empty shell has one too.", "r²SCAN puts Gd's filled 4f states about 3 eV too high, and its empty ones too low.", "Energies are from the valence-band top, and states are counted down to −12 eV, or −17 for Gd 5d, Bi 6s and Bi 6p. A shell may have gaps between its marks, so its centre is a mean and needn't be a level. Weight in a distant band can pull a mark far out, and the centre too.", "The shares of the highest filled and the lowest empty state are means over any states that are degenerate with them. Those within 0.3 eV can differ, since a flatter band nearby can outweigh that state.", "The rest of the states lies in shells that aren't named, such as most elements' outer s, or in no orbital, as between the atoms. Most metals' empty p shells aren't projected on, so their neighbours' counts and shares take in part of that weight.", "The d shell of Gd is wide enough to take in part of the neighbours' states, so its weight in the filled states can be too high.", "These states are calculated without spin–orbit coupling, which would split Bi 6p and Gd 4f.", "The remaining notes are on the crystal's structure and ground state.", "Without spin–orbit coupling, the gap in r²SCAN of a compound of Pb, Bi or Po can be far wider than the real one, as it is in PbTe and Bi₂Te₃.", "r²SCAN can choose the wrong magnetic order, or give one to a crystal that really has none."], "values": {"filled_shells": {"Gd 5d": {"electrons_per_atom": 2.3, "centre_eV": -2.44, "lower_mark_eV": null, "upper_mark_eV": -0.7}, "Gd 4f": {"electrons_per_atom": 7.1, "centre_eV": -5.23, "lower_mark_eV": -5.3, "upper_mark_eV": -5.2}, "Ni 3d": {"electrons_per_atom": 8.9, "centre_eV": -1.67, "lower_mark_eV": -2.8, "upper_mark_eV": -1.0}, "Bi 6s": {"electrons_per_atom": 1.6, "centre_eV": -11.33, "lower_mark_eV": -11.7, "upper_mark_eV": -9.8}, "Bi 6p": {"electrons_per_atom": 3.6, "centre_eV": -3.05, "lower_mark_eV": -4.7, "upper_mark_eV": -1.0}}, "shares_within_0.3_eV_of_the_valence_band_top_percent": {"Gd 5d": 56, "Bi 6p": 22, "Ni 3d": 14, "Gd 4f": 3, "the rest": 6}, "shares_within_0.3_eV_of_the_conduction_band_bottom_percent": {"Gd 5d": 43, "Ni 3d": 36, "Bi 6p": 13, "Gd 4f": 2, "the rest": 6}, "shares_of_the_highest_filled_state_percent": {"Gd 5d": 66, "Bi 6p": 19, "Ni 3d": 5, "Gd 4f": 4, "the rest": 6}, "shares_of_the_lowest_empty_state_percent": {"Ni 3d": 43, "Gd 5d": 41, "Bi 6p": 13, "the rest": 3}}, "structure": {"cell": {"a": 6.491}, "sites": [["Gd", "4a", 0, 0, 0], ["Ni", "4c", 0.25, 0.25, 0.25], ["Bi", "4b", 0.5, 0.5, 0.5]], "relaxed_in": "r²SCAN", "starting_structure": "a calculated one from the Materials Project"}, "ground_state": {"method": "r²SCAN", "program": "our DFT code", "energy_above_hull_meV_per_atom": 4, "magnetic_order": "antiferromagnetic"}, "notes_on_the_results": {"notes": ["Part of Gd 5d lies far down, among the s bands, which pull its lower mark down to −7.4 eV, so that isn't given as a value."]}, "run_times": {"this_property": ["Our DFT code, r²SCAN single point with density of states (6 atoms, 8×8×8 k-mesh, 14×14×14 k-mesh for the density of states, spin-polarised): 35 s on 16 vCPUs (AMD EPYC)."]}}